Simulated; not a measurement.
{"material": "amorphous Ge₁₆Se₆₄Te₂₀", "family": "infrared chalcogenide glasses", "design": {"base": "Se", "second": "Te", "second_percent": 20, "third": "Ge", "third_percent": 16, "fourth": null, "fourth_percent": 0}, "nominal_atomic_percent": {"Ge": 16.0, "Se": 64.0, "Te": 20.0}, "method": "One cell of this glass, which learned potentials quenched from the melt and DFT then relaxed. One cell's values scatter about the glass's. The melts were cooled under a load, which was chosen to bring six trial glasses near their measured densities. So fast a quench leaves more disorder than a real glass has, and the composition may really crystallise or unmix. VASP then calculated the cells in r²SCAN+rVV10 at one k-point, without spin. A cell counts as relaxed if no force is over 0.15 eV/Å. A learned potential proposes how the ions follow a strain or a field, and directions in which it slides are pinned. That can leave one cell's modulus a fifth too high. The moduli are Voigt's averages, an upper bound. Neighbours are counted within 0.4 Å of the sum of their covalent radii but not across four-membered rings, and their means are over the atoms. The mean bond length averages each kind of bond's median. The formation energy is from the elements' crystals and molecules, whose runs had their own cutoff and k-meshes, with no correction. The electrons' responses are plain r²SCAN's. The spectrum is of independent electrons on a finer mesh, with the empty bands raised by HSE06's shift. Tauc's line is fitted where α is 100,000 to 400,000 per cm. The index is at 1550 nm, from that spectrum alone. The index leaves out the defects' absorption, below the Tauc gap or under 0.25 eV in r²SCAN. A nearly gapless cell's index can be a fifth from the others'.", "check_against_measurements": {"summary": "Against measurements on chalcogenide films and glasses, this method's mean error, and its root-mean-square error in a change, were: density 3% low and 4% (32 cases, and 1 with no value); Young's modulus 14% low and 20% (32 cases); index 7% high and 11% (18 cases); dielectric constant κ 4% high and 24% (8 cases, and 2 with no value); Tauc gap 22% low and 29% (27 cases). Over amorphous materials of all sorts, they were 1% high and 2% for 50 bond lengths, and 1% high and 13% for 53 coordination numbers. Between like materials the Tauc gap did no better than predicting no change. There were too few cases to judge dielectric constant κ. No formation energy or thermal conductivity was compared.", "properties": {"density": {"bar": "met", "least_change_taken_as_resolved": "10%"}, "Young's modulus": {"bar": "missed, with an error in a change of 20%, against a bar of 13% and 44% for predicting no change", "least_change_taken_as_resolved": "22%"}, "refractive index": {"bar": "missed, with an error in a change of 11%, against a bar of 3.5% and 22% for predicting no change", "least_change_taken_as_resolved": "13%"}, "mean bond length": {"bar": "missed, with an error in a change of 2.7% among films, against a bar of 2% and 22% for predicting no change", "least_change_taken_as_resolved": "4%"}, "mean coordination number": {"bar": "missed, with an error in a change of 13% (15% among films), against a bar of 10% and 69% for predicting no change", "least_change_taken_as_resolved": "17%"}}, "failed": {"Tauc gap, between like materials": "an error in a change of 29%, against a bar of 9% and 24% for predicting no change"}}, "atoms_in_the_cell": {"Ge": 16, "Se": 64, "Te": 20}, "density_g_per_cm3": 4.512, "youngs_modulus_gpa": 13.04, "mean_coordination": 2.34, "mean_bond_length_angstrom": 2.448, "formation_energy_ev_per_atom": -0.047, "bulk_modulus_gpa": 11.223, "shear_modulus_gpa": 4.991, "failures": [], "structure_from_the_learned_potential": {"cubic_cell_side_angstrom": 14.804, "positions_angstrom": {"Ge": [[11.139, 1.244, 13.359], [11.553, 0.188, 10.03], [14.778, 8.111, 1.079], [4.35, 8.461, 6.221], [12.4, 4.78, 6.687], [4.288, 5.338, 6.343], [13.316, 10.891, 5.957], [9.335, 12.585, 8.071], [5.911, 12.701, 14.708], [3.894, 14.769, 13.607], [2.004, 0.826, 1.824], [7.097, 7.931, 10.064], [8.402, 5.298, 2.13], [12.304, 8.045, 5.389], [10.091, 3.214, 0.589], [2.157, 12.659, 7.659]], "Se": [[1.575, 10.462, 8.356], [14.61, 5.562, 7.15], [0.442, 13.74, 6.353], [5.573, 0.193, 0.462], [11.11, 11.145, 8.769], [8.801, 12.409, 5.777], [10.314, 1.798, 11.241], [9.511, 5.469, 0.034], [12.301, 2.881, 14.612], [8.721, 8.806, 11.589], [13.682, 1.165, 9.476], [11.31, 10.157, 4.909], [4.178, 12.293, 6.456], [12.107, 14.528, 4.405], [9.141, 6.57, 3.992], [6.162, 9.735, 7.145], [0.041, 7.01, 10.04], [6.439, 14.261, 3.759], [0.02, 12.199, 4.633], [12.292, 3.529, 4.669], [9.281, 3.212, 2.828], [9.061, 1.255, 14.531], [12.93, 12.364, 7.812], [5.948, 13.523, 9.678], [3.855, 1.673, 11.964], [0.909, 8.706, 11.608], [5.842, 3.815, 7.342], [5.131, 9.115, 10.592], [5.174, 6.793, 4.714], [13.232, 7.077, 14.407], [12.729, 14.286, 13.13], [7.592, 8.351, 1.074], [6.072, 4.967, 1.739], [3.442, 6.939, 7.856], [11.132, 13.027, 1.312], [8.05, 12.131, 13.843], [3.418, 2.764, 1.804], [5.347, 14.258, 7.564], [10.032, 0.059, 8.204], [2.592, 10.073, 14.245], [2.925, 10.042, 5.331], [12.658, 10.7, 14.305], [3.158, 4.801, 10.512], [5.339, 11.296, 1.731], [10.49, 5.441, 11.115], [14.287, 8.784, 6.436], [10.504, 0.034, 2.625], [1.664, 0.036, 14.401], [7.622, 7.988, 7.729], [5.518, 7.217, 1.151], [6.671, 5.534, 10.161], [12.597, 6.71, 3.427], [2.27, 7.942, 0.433], [2.642, 4.005, 5.185], [11.018, 6.716, 6.859], [2.841, 14.112, 3.403], [0.123, 7.009, 3.189], [11.735, 13.022, 11.374], [11.556, 3.344, 8.334], [7.68, 11.891, 9.635], [4.494, 12.594, 12.797], [2.538, 14.461, 9.196], [11.579, 1.465, 5.804], [14.552, 1.314, 2.352]], "Te": [[11.247, 8.668, 0.077], [8.081, 8.858, 3.517], [0.674, 4.79, 11.015], [8.167, 0.171, 5.484], [1.176, 3.422, 7.161], [1.712, 4.212, 0.485], [2.808, 11.585, 1.483], [10.879, 7.879, 10.627], [6.335, 1.933, 11.381], [9.293, 4.541, 9.041], [3.116, 6.272, 12.702], [9.145, 11.375, 1.233], [14.748, 10.644, 10.374], [14.161, 10.619, 1.565], [0.54, 14.526, 10.781], [14.691, 3.883, 2.522], [6.881, 4.364, 12.477], [5.336, 7.95, 12.904], [4.633, 1.193, 4.361], [6.836, 3.087, 5.112]]}}, "structure_relaxed_by_dft": {"cubic_cell_side_angstrom": 14.778, "positions_angstrom": {"Ge": [[11.053, 1.101, 13.302], [11.656, 0.053, 9.967], [14.762, 8.206, 1.09], [4.422, 8.446, 6.255], [12.392, 4.829, 6.713], [4.237, 5.338, 6.367], [13.351, 10.937, 5.825], [9.444, 12.391, 8.096], [5.853, 12.709, 14.546], [3.775, 0.036, 13.537], [1.911, 0.831, 1.726], [7.217, 8.066, 10.072], [8.379, 5.139, 2.313], [12.359, 8.071, 5.338], [9.971, 3.021, 0.641], [2.181, 12.503, 7.601]], "Se": [[1.717, 10.368, 8.475], [14.648, 5.543, 7.077], [0.464, 13.711, 6.407], [5.446, 0.195, 0.449], [11.192, 10.882, 8.636], [8.54, 12.219, 5.892], [10.317, 1.626, 11.132], [9.496, 5.342, 0.227], [12.189, 2.712, 14.625], [8.89, 8.98, 11.51], [13.786, 1.131, 9.576], [11.327, 10.169, 4.832], [3.989, 11.997, 6.062], [11.913, 14.617, 4.436], [9.198, 6.423, 4.138], [6.107, 9.837, 7.245], [14.742, 6.912, 10.02], [6.36, 14.311, 3.715], [0.017, 12.345, 4.536], [12.074, 3.653, 4.676], [9.102, 2.947, 2.871], [8.942, 1.133, 14.416], [12.978, 12.259, 7.79], [6.844, 14.256, 9.481], [3.702, 1.858, 12.02], [0.665, 8.619, 11.63], [5.702, 3.829, 7.515], [5.274, 9.264, 10.668], [5.289, 6.781, 4.796], [13.215, 7.159, 14.391], [12.674, 14.127, 13.131], [7.633, 8.232, 1.195], [6.052, 4.876, 1.923], [3.295, 6.996, 7.798], [10.928, 13.041, 1.463], [8.038, 12.1, 13.791], [3.253, 2.805, 1.463], [5.698, 14.557, 7.482], [10.236, 14.629, 8.056], [2.468, 10.102, 14.059], [3.128, 10.04, 5.034], [12.539, 10.758, 14.323], [3.235, 4.824, 10.465], [5.265, 11.201, 1.513], [10.486, 5.475, 11.265], [14.387, 8.847, 6.268], [10.052, 14.679, 2.912], [1.517, 0.001, 14.295], [7.672, 8.137, 7.715], [5.559, 7.11, 1.162], [6.762, 5.671, 10.208], [12.627, 6.664, 3.415], [2.263, 8.035, 0.39], [2.681, 4.023, 5.055], [11.124, 6.843, 6.95], [2.803, 14.115, 3.316], [0.168, 6.998, 3.142], [11.782, 12.868, 11.334], [11.653, 3.432, 8.459], [7.721, 12.069, 9.722], [4.469, 12.705, 12.604], [2.697, 14.268, 9.144], [11.436, 1.591, 5.852], [14.464, 1.245, 2.444]], "Te": [[11.21, 8.697, 0.112], [8.097, 8.722, 3.644], [0.748, 4.697, 10.963], [7.754, 14.767, 5.78], [1.183, 3.374, 6.995], [1.372, 4.063, 0.25], [2.769, 11.644, 1.316], [11.045, 7.858, 10.698], [6.192, 2.082, 11.457], [9.372, 4.595, 9.126], [3.233, 6.3, 12.668], [9.028, 11.351, 1.254], [14.562, 10.472, 10.246], [14.131, 10.708, 1.559], [0.67, 14.324, 10.691], [14.541, 3.825, 2.448], [7.02, 4.427, 12.503], [5.43, 7.956, 12.91], [4.514, 1.265, 4.367], [6.757, 3.063, 5.33]]}}, "run_times": ["melt and quench on a learned NEP in LAMMPS, and an anneal on PET-MAD-S 1.6, 6 runs (100 atoms): 767 to 1,535 s each on 4 vCPUs (AMD EPYC, Intel Xeon).", "r²SCAN+rVV10 relaxation in VASP, 6 runs (100 atoms): 934 to 1,643 s each on 16 vCPUs (AMD EPYC).", "r²SCAN response to a field in VASP, with no result, 2 runs: 140 to 226 s each on 16 vCPUs (AMD EPYC).", "r²SCAN+rVV10 elastic constants in VASP, 6 runs (100 atoms): 1,007 to 2,092 s each on 16 vCPUs (AMD EPYC, Intel Xeon).", "HSE06 levels in VASP, 4 runs (100 atoms): 164 to 2,286 s each on 16 vCPUs (AMD EPYC, Intel Xeon).", "r²SCAN optical spectrum in VASP, 4 runs (100 atoms): 897 to 1,235 s each on 16 vCPUs (AMD EPYC).", "r²SCAN response to a field in VASP, 2 runs (100 atoms): 1,912 to 2,075 s each on 16 vCPUs (AMD EPYC).", "r²SCAN+rVV10 force constants in VASP, 2 runs (100 atoms): 409 to 508 s each on 16 vCPUs (AMD EPYC)."]}